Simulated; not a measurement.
{"formula": "Ba3SrNb2O9", "space_group": "P-3m1", "property": "Seebeck coefficient against doping and temperature", "of": {"carriers": "electrons"}, "method": {"name": "Boltzmann equation at a constant relaxation time, on HSE06's bands with spin–orbit coupling, as our own script fitted them to its levels and r²SCAN's", "program": "The DFT code and BoltzTraP2 26.3.1"}, "notes": ["BoltzTraP2 interpolated the bands from 165 k-points that symmetry leaves distinct, and misses further points near the edges by about 1 meV.", "Each mass is that of one parabolic band with as many electrons and the same conductivity or Seebeck coefficient.", "The values without an axis are for grains of all orientations side by side.", "While one sign of carrier conducts, the coefficient depends on how the relaxation time changes with energy, and not on its length. The second set of values has scattering in proportion to the density of states, which in doped crystals missed measurements by more, nearly always falling short, and sometimes had the wrong sign.", "Doping only moves the Fermi level in the static crystal's bands, which is crude at 10²¹ per cm³. Phonon drag and polarons are left out, and whether the crystal can be so doped or so heated isn't calculated.", "The remaining notes are on the crystal's structure and ground state.", "A real form can lie above another if it is made at high pressure or temperature. DFT can also misrank two forms, as r²SCAN puts rutile above anatase, and hcp Co above bcc.", "In a wide-gap oxide of Ti, V, Nb, Ta, Mo or W, the gap in r²SCAN is typically 0 to 15% below the measured edge of absorption, by our tests."], "caution": "Some of these results are doubtful; see the notes after them.", "values": {"net_doping_per_cm3": [1e+18, 1e+19, 1e+20, 1e+21], "seebeck_coefficient_microvolt_per_K": {"300 K": [-642, -447, -265, -100], "600 K": [-739, -540, -343, -151], "900 K": [-775, -576, -378, -181]}, "seebeck_coefficient_with_scattering_by_density_of_states_microvolt_per_K": {"300 K": [-484, -292, -145, -81], "600 K": [-657, -460, -274, -127], "900 K": [-730, -532, -337, -160]}, "seebeck_coefficient_by_axis_microvolt_per_K": {"a": {"300 K": [-639, -444, -263, -100], "600 K": [-739, -541, -344, -153], "900 K": [-777, -579, -381, -185]}, "c": {"300 K": [-651, -455, -270, -100], "600 K": [-738, -540, -342, -147], "900 K": [-769, -570, -372, -172]}}, "conductivity_over_relaxation_time_1e18_per_ohm_m_s": {"300 K": [0.027, 0.27, 2.8, 28], "600 K": [0.027, 0.27, 2.7, 27], "900 K": [0.026, 0.26, 2.6, 25]}, "conductivity_over_relaxation_time_by_axis_1e18_per_ohm_m_s": {"a": {"300 K": [0.029, 0.29, 2.9, 30], "600 K": [0.029, 0.29, 2.9, 29], "900 K": [0.028, 0.28, 2.8, 27]}, "c": {"300 K": [0.024, 0.24, 2.4, 26], "600 K": [0.024, 0.24, 2.4, 24], "900 K": [0.023, 0.23, 2.3, 22]}}, "fermi_level_above_the_conduction_band_bottom_eV": {"300 K": [-0.1, -0.04, 0.03, 0.13], "600 K": [-0.29, -0.17, -0.04, 0.11], "900 K": [-0.49, -0.31, -0.13, 0.08]}, "conductivity_mass_in_electron_masses": {"300 K": [1.0, 1.0, 1.0, 0.99], "600 K": [1.0, 1.0, 1.0, 1.0], "900 K": [1.1, 1.1, 1.1, 1.1]}, "seebeck_mass_in_electron_masses": {"300 K": [3.2, 3.2, 3.6, 3.6], "600 K": [3.3, 3.3, 3.3, 3.1], "900 K": [2.9, 2.9, 2.9, 2.7]}, "highest_power_factor_over_relaxation_time_1e10_W_per_m_K2_s": {"300 K": 32, "600 K": 62, "900 K": 83}, "doping_at_that_power_factor_per_cm3": {"300 K": 6e+20, "600 K": 8e+20, "900 K": 1e+21}, "seebeck_coefficient_at_that_power_factor_microvolt_per_K": {"300 K": -141, "600 K": -167, "900 K": -181}, "gap_of_these_bands_eV": 4.43}, "structure": {"cell": {"a": 5.958, "c": 7.643}, "sites": [["Ba", "1a", 0, 0, 0], ["Ba", "2d", "1/3", "2/3", 0.2972], ["Sr", "1b", 0, 0, 0.5], ["Nb", "2d", "1/3", "2/3", 0.8322], ["O", "3e", 0.5, 0, 0], ["O", "6i", 0.1771, 0.8229, 0.7023]], "relaxed_in": "r²SCAN", "starting_structure": "a calculated one from the Materials Project"}, "ground_state": {"method": "r²SCAN", "program": "dft", "energy_above_hull_meV_per_atom": 8, "magnetic_order": "none"}, "notes_on_the_results": {"notes": ["The bands are r²SCAN's, corrected by a fit to HSE06's own levels at 36 k-points. Near the edges the fit misses a point that is left out of it by about 5 meV, on average.", "The bands have a gap of 4.43 eV, against a gap of 3.44 eV in r²SCAN with spin–orbit coupling.", "Within 0.3 eV of their bottom, the conduction bands have minima at Γ (one valley), at Γ (one valley, 0.06 eV higher) and at Γ (one valley, 0.10 eV higher).", "The highest power factor is sought among the dopings of 10¹⁷ to 10²¹ per cm³ that give the coefficient the carriers' own sign, and leave the Fermi level within 0.5 eV of the gap. At 900 K it is still rising at one of those limits.", "The remaining notes are on the crystal's structure and ground state.", "The crystal lies 8 meV per atom above another structure of this formula, a measured one (COD 2020161) in space group P6_3/m."], "on_the_method": {"known_error": "In our only tests with gaps over 1 eV in r²SCAN, on three oxides and TiCoSb, whose gaps reach 2.2 eV, it fell short of all 14 measured coefficients, typically by a third."}}, "run_times": {"this_property": ["r²SCAN+SOC single point with band energies, 5 runs (15 atoms, 36 k-points): from 9 s (bands at 6 k-points) to 40 s (bands at 73 k-points) on 16 vCPUs (AMD EPYC), summing to 1.8 min.", "Gaussian-process model of a hybrid's correction to the bands, 3 runs: 1 to 2 s each on 4 vCPUs (Intel Xeon), summing to 5 s.", "HSE06+SOC single point with band energies, 2 runs (15 atoms, 18 k-points, light settings): 2.0 min (bands at 12 k-points) and 3.0 min (bands at 18 k-points) on 16 vCPUs (AMD EPYC).", "BoltzTraP2, band interpolation and Boltzmann transport (15 atoms, 16 bands, 165 irreducible k-points): 5 s on 4 vCPUs (Intel Xeon).", "BoltzTraP2, band interpolation and search for valleys (15 atoms, 16 bands, 165 irreducible k-points): 2 s on 4 vCPUs (Intel Xeon).", "Together these used 1.9 vCPU-hours."]}}